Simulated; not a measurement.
{"formula": "NiPt8", "space_group": "I4/mmm", "property": "magnetic ground state among collinear orders", "method": {"name": "r²SCAN", "program": "dft", "known_error": "On metals of V to Ni other than oxides and halides in our tests, it told rightly whether a magnet has a net moment or is an antiferromagnet in 82 of 96, made strong magnets' net moments 14% too large on average, and gave moments to 13 of 22 that have no magnetic order. Its competing phases and elements may have used one too. Put on one zero, their energies agreed within 0.13 meV per atom in nine of ten, but about one magnetic run in fifty ended in another state."}, "notes": ["The moments are spins alone, and a site's is that within a sphere whose radius is about 0.4 of its atom's shortest bond.", "A label such as Pt1 counts that element's sites, in the structure's order.", "The values with spin–orbit coupling rest on a further run, with no atom moved and the spins started along c. All the others leave it out.", "Moments that are too large can reverse the polarisation's sign, as they do in iron.", "In our tests r²SCAN made most magnetic metals' net moments too large, a few by over half. A weak moment can be several times too large, and even a large one may not be real."], "caution": "Some of these results are doubtful; see the notes after them.", "values": {"magnetic_order": "ferromagnetic", "kind_of_order_is_decided_in_this_method": false, "net_moment_μB_per_formula_unit": 2.84, "magnetisation_T": 0.25, "site_moments_μB": {"Ni": 1.27, "Pt1": 0.22, "Pt2": 0.19}, "spin_polarisation_at_fermi_level_percent": -13, "with_spin_orbit": {"sizes_of_spin_moments_μB": {"Ni": 1.09, "Pt": 0.18}, "net_spin_moment_μB_per_formula_unit": 2.4}, "without_it_on_the_same_k_points": {"sizes_of_spin_moments_μB": {"Ni": 1.26, "Pt": 0.18}, "net_spin_moment_μB_per_formula_unit": 2.59}, "list_of_orders_from_another_structure_or_filling": [{"order": "spins opposed in all of the Ni–Ni pairs at 3.90 Å and half at 6.18 Å", "energy_meV_per_magnetic_atom": -52}, {"order": "parallel spins", "energy_meV_per_magnetic_atom": 0}, {"order": "spins opposed in none of the Ni–Ni pairs at 3.90 Å and half at 6.18 Å", "energy_meV_per_magnetic_atom": 27}, {"order": "spins opposed in none of the Ni–Ni pairs at 3.90 Å and all at 6.18 Å", "energy_meV_per_magnetic_atom": 40}]}, "structure": {"cell": {"a": 8.294, "c": 3.903}, "sites": [["Ni", "2a", 0, 0, 0], ["Pt", "8h", 0.3374, 0.3374, 0], ["Pt", "8i", 0.3289, 0, 0]], "relaxed_in": "r²SCAN", "starting_structure": "a calculated one from the Open Quantum Materials Database"}, "ground_state": {"method": "r²SCAN", "program": "dft", "energy_above_hull_meV_per_atom": 0}, "notes_on_the_results": {"notes": ["Opposed spins lay about as low or lower in the rougher runs, and that order may not have been relaxed in the structure by which parallel spins then gained, so the kind of order isn't decided.", "By their coarse meshes of k-points, the list's energies can be several meV off.", "The polarisation is averaged over about 0.1 eV, and is negative since it favours the minority spin.", "This is the lowest state found from five collinear starts. The list's distances and energies, per Ni, are from rougher runs with fewer k-points, on the structure to which parallel spins first relaxed. With the two compared states relaxed and with the full k-points, the best other state lies 15.3 meV per Ni higher. The list leaves out the state without moments, which lies at +241.", "Parallel spins gain 65 meV per Ni by a distortion that changes the crystal's symmetry, to which an opposed order led, and the comparison allows for that.", "A distortion to a lower symmetry strains the crystal by up to 0.4%, which is averaged out in the structure that is given.", "The list is from before parallel spins gained 65 meV per Ni, so its differences hold much of that gain, and aren't couplings of the spins.", "Spin–orbit coupling takes the ground state's density of states at the Fermi level from 1.03 to 1.39 per eV per atom. So large a change may come from a sharp peak, and is then unreliable."]}}